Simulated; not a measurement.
{"formula": "CdGaON", "space_group": "Pca2_1", "property": "electric field gradients and quadrupole couplings", "method": {"name": "r²SCAN", "program": "dft", "known_error": "In our tests on 74 crystals, 83 quadrupole couplings of various elements lay typically 10% from the measured ones, and within 25% four times in five, though small ones can be far off."}, "notes": ["The gradients are for atoms at rest. Vzz is the tensor's principal value of largest size. A coupling is the size of eQVzz/h, for the isotope's tabulated quadrupole moment Q (Stone, IAEA, INDC(NDS)-0833, 2021).", "The remaining notes are on the crystal's structure and ground state.", "The gap of an oxide of Zn, Cd, In or tetravalent Sn in r²SCAN is often half the real one."], "values": {"sites": {"Cd": {"Vzz_1e21_V_per_m2": -11.5, "asymmetry": 0.32}, "Ga": {"Vzz_1e21_V_per_m2": 5.78, "asymmetry": 0.06, "Vzz_axis": "towards a neighbouring O", "isotope": "69Ga", "quadrupole_coupling_size_MHz": 23.9, "highest_NQR_line_MHz": 11.9}, "O": {"Vzz_1e21_V_per_m2": 3.24, "asymmetry": 0.37, "isotope": "17O", "quadrupole_coupling_size_MHz": 2.0, "highest_NQR_line_MHz": 0.585}, "N": {"Vzz_1e21_V_per_m2": -0.24, "asymmetry": 0.63, "isotope": "14N", "quadrupole_coupling_size_MHz": 0.12, "highest_NQR_line_MHz": 0.109}}}, "structure": {"cell": {"a": 5.803, "b": 6.92, "c": 5.347}, "sites": [["Cd", "4a", 0.0711, 0.1448, 0], ["Ga", "4a", 0.0909, 0.6051, 0.0097], ["O", "4a", 0.0479, 0.1516, 0.4268], ["N", "4a", 0.1042, 0.5937, 0.3694]], "relaxed_in": "r²SCAN", "starting_structure": "a calculated one from the Open Quantum Materials Database"}, "ground_state": {"method": "r²SCAN", "program": "dft", "energy_above_hull_meV_per_atom": 51, "magnetic_order": "none"}, "notes_on_the_results": {"notes": ["Among the atoms of Ga, Vzz lies along 4 different directions.", "By Löwdin's projections, Ga's p orbital along the axis of Vzz holds 0.46 electrons, and the two across it 0.51 each on average. These counts move charge from anions to cations, so they compare only between sites with like neighbours, and to about 0.03 electron. In our tests an imbalance of under 0.2 electron followed the gradient poorly."]}, "run_times": {"this_property": ["r²SCAN single point with electric field gradients (16 atoms, 200 k-points): 31 s on 4 vCPUs (AMD EPYC).", "r²SCAN single point (16 atoms, 200 k-points): 39 s on 4 vCPUs (AMD EPYC).", "Together these used 4.7 vCPU-minutes."]}}